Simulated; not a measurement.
{"formula": "NaH2AsO4·H2O", "space_group": "P2_1/m", "property": "lattice thermal conductivity", "of": {"temperature_K": 300}, "method": {"name": "the phonons' Boltzmann equation with three-phonon, four-phonon and isotope scattering, and wave-like tunnelling between branches, on forces from r²SCAN+rVV10", "program": "The DFT code, phono3py 4.13 and FourPhonon 1.3, with our own scripts for the force constants", "known_error": "In our tests near 300 K, some in PBEsol, crystals that were too anharmonic for this method or had imaginary modes came out at 0.3 to 4 times the measured value."}, "notes": ["An element's sites are numbered in the order in which the structure lists them.", "Wavevectors q are in the reciprocal axes of the conventional cell.", "The remaining notes are on the crystal's structure and ground state.", "The gap in r²SCAN+rVV10 is typically 20 to 30% too narrow, by our tests."], "caution": "Some of these results are doubtful; see the notes after them.", "structure": {"cell": {"a": 5.353, "b": 7.06, "c": 5.844, "beta": 92.54}, "sites": [["Na", "2a", 0, 0, 0], ["H", "2e", 0.3256, 0.25, 0.7946], ["H", "2e", 0.4542, 0.25, 0.0387], ["H", "4f", 0.2526, 0.059, 0.415], ["As", "2e", 0.6882, 0.25, 0.4775], ["O", "2e", 0.2905, 0.25, 0.9581], ["O", "2e", 0.3746, 0.25, 0.5013], ["O", "2e", 0.7728, 0.25, 0.2097], ["O", "4f", 0.1926, 0.5682, 0.3542]], "relaxed_in": "r²SCAN+rVV10", "starting_structure": "a measured one, of the deuterated compound, from the Crystallography Open Database"}, "values": {"conductivity_W_per_m_K": null}, "ground_state": {"method": "r²SCAN+rVV10", "program": "dft", "energy_above_hull_meV_per_atom": 0, "magnetic_order": "none"}, "notes_on_the_results": {"notes": ["The conductivity isn't settled, since the calculation gives its phonons a mean width of 8.1% of their frequencies, which is too wide for the method, whose limit is 8%. That width may be the method's error, since the crystal has stiff bonds, with phonons up to 3558 cm⁻¹, and where such bonds swing, as in a molecular ion, this method can overstate four-phonon scattering. Without four-phonon scattering, whose calculated rates are unsure once they are so high, the mean width would be 3.4%. The fitted force constants give no imaginary phonon.", "Much of the heat would pass by tunnelling between modes, which this method overestimates in a crystal of weakly bound layers, chains or molecules. The solution itself came to 1.88 W/(m K), as a mean over directions. That and the figures below may be far off, and count as no values. In our tests, crystals that were too anharmonic mostly came out at 0.4 to 0.9 times their measured conductivities, but CuI at 4 times. The force constants were fitted to the forces in 70 randomly displaced supercells, with Born charges found by perturbation theory with r²SCAN.", "By direction, the solution came to 1.41 W/(m K) along a, 2.49 along b and 1.71 along c, and its principal values are 1.30, 1.85 and 2.49. The lowest lies 27° from a. The lowest isn't settled, since much of it is tunnelling between modes, which this method overestimates across weakly bound layers or chains.", "The heat capacity is 2.32 MJ/(m³ K). In displacements as large as classical thermal motion's, the cubic forces are 19% of the harmonic ones. The strongest bonds set that figure, which says little of a loosely held atom. Over all the modes, most of which carry little heat, the phonons' widths are on average 8.1% of their frequencies, and would be 3.4% without four-phonon scattering. Four-phonon collisions make 24% of the scattering of those that carry the heat.", "Half of the heat is carried by phonons below 58 cm⁻¹, and nine tenths below 228, in a spectrum that reaches 3558 and whose widest gap runs from 1677 to 2729. Half is carried by free paths of over 6.4 nm, in modes that hold 1.4% of the heat capacity. Half is carried by phonons that are faster than 2.3 km/s, and half by those that live longer than 2.9 ps. These medians follow whichever modes still carry the heat, so more scattering can raise them.", "By frequency, in steps of 50 cm⁻¹ from zero, the shares of the heat are 41, 32, 9, 6, 3, 2, 2 and 3%, with 3% above 400. By branch, counted from the lowest at each wavevector, the first 6 carry 18, 24, 23, 5, 3 and 1%, and the other 60 together 25%.", "These are the 8 modes with the largest shares of the heat on this mesh of 245 wavevectors, each with its number of equivalent wavevectors, its frequency, speed and lifetime, and their joint share: branch 3 at q = (0, 0, 1/7), ×2, 43 cm⁻¹, 5.1 km/s, 7.1 ps, 3.8%; branch 2 at q = (0, 1/5, 1/7), ×4, 35 cm⁻¹, 2.7 km/s, 12 ps, 3.5%; branch 3 at q = (1/7, 0, 0), ×2, 34 cm⁻¹, 3.7 km/s, 10 ps, 3.4%; branch 3 at q = (0, 1/5, 0), ×2, 46 cm⁻¹, 4.3 km/s, 6.9 ps, 3.2%; branch 3 at q = (0, 1/5, 1/7), ×4, 60 cm⁻¹, 4.3 km/s, 3.3 ps, 2.5%; branch 2 at q = (0, 1/5, 0), ×2, 27 cm⁻¹, 2.9 km/s, 11 ps, 2.3%; branch 3 at q = (1/7, 1/5, 0), ×4, 58 cm⁻¹, 3.9 km/s, 3.4 ps, 2.1%; branch 1 at q = (1/7, 1/5, −1/7), ×4, 35 cm⁻¹, 2.5 km/s, 8.5 ps, 1.9%. The modes nearest Γ also stand for the longer waves that the mesh misses, so their shares, and those of the lowest frequencies, depend on the mesh. The four-phonon rates are sampled at random, so the lifetime and share of a mode that is scattered mostly that way can be far off.", "It would be 26% higher without four-phonon scattering, the same with one isotope of each element, and the same by relaxation times. Tunnelling between modes gives 36% of it, or 0.67 W/(m K), which is left out of the shares of the heat above. Our own correction for the longest sound waves, which phono3py's mesh samples poorly, gives 10% of the conductivity. In grains of 100 nm, whose walls scatter every phonon, it is 1.74 W/(m K), or 93% as much. That includes 0.67 W/(m K) of tunnelling, which was calculated again with the walls' scattering added to the modes' widths. Of the heat in those grains, tunnelling aside, half is carried below 61 cm⁻¹ and nine tenths below 248, and the lowest three branches carry 62%. Tunnelling isn't calculated again for the mean values without four-phonon scattering and with one isotope of each element, but is held at 0.67 W/(m K).", "By the fitted force constants, the lowest optical mode at Γ is 73 cm⁻¹, moving the atoms mostly along b, with 62% of its kinetic energy on O (26% on O4 and 22% on O1) and 28% on Na; and the lowest mode of the waves that double the cell, at q = (0, 0, 1/2), is 41 cm⁻¹, moving the atoms mostly along b, with 52% of its kinetic energy on As and 46% on O (28% on O4 and 14% on O2). A mode can be low because its atoms are heavy, so these shares needn't show which atom is held most loosely.", "At 300 K its phonons are strongly damped. Heat then also shifts their frequencies, which is left out, and can change the value by a third or more. The widths and the four-phonon share may be too high, and the conductivity too low, since the crystal has stiff bonds, with phonons up to 3558 cm⁻¹, and where such bonds swing, as in a molecular ion, this method can overstate four-phonon scattering. Hydrogen's zero-point motion is large, and its effect on the force constants is left out. In our test, r²SCAN gave LiH 1.5 times its measured conductivity, and NaH 3 times a pressed pellet's.", "A separate calculation of its harmonic spectrum, by frozen waves, found no imaginary mode at its own wavevectors.", "The remaining notes are on the crystal's structure and ground state.", "Its volume ends 6% smaller than in the measured structure from which it began. The calculation leaves out thermal and zero-point expansion."]}, "run_times": {"this_property": ["Drawing of randomly displaced supercells: 2 s on 4 vCPUs (AMD EPYC).", "r²SCAN+rVV10 single point, 74 runs: from 6 s to 24 s (both of those: 88 atoms, 4 k-points) on 16 vCPUs, summing to 13 min.", "r²SCAN DFPT permittivity and Born charges with their ground state (22 atoms, 48 k-points, further k-points of its own for the field's response): 9 s on 16 vCPUs (AMD EPYC).", "phono3py and FourPhonon, phonon Boltzmann transport with three-phonon scattering and randomly sampled four-phonon processes, after a fit of force constants to given forces (22 atoms, 245 three-phonon q-points): 5.3 min on 16 vCPUs (AMD EPYC).", "Together these used 4.8 vCPU-hours."]}}